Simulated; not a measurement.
{"material": "amorphous Si₃N₄", "defect": "interstitial Li", "method": "These results are calculated by density functional theory, in the hybrid HSE06 unless a key names another functional. The film is modelled by 6 periodic cells, with no surface, which were chosen from 32 for a low energy, a wide gap and few dangling bonds. First learned NEP potentials quenched them from the melt at about 20 K/ps and a chosen density, with springs against gas molecules, and the learned PET-MAD-S 1.6 annealed those. r²SCAN then aged each by keeping whichever of over 100 local disturbances lowered it, and r²SCAN+rVV10 relaxed it to zero stress. Plain r²SCAN then relaxed its atoms once more. Each site is a random hollow of a cell. The film only relaxes about the defect, and isn't melted or annealed with it, so an impurity that was there during growth may be bonded otherwise. The search can move the defect by a bond or more, and to another place at each charge. Our plane-wave PAW DFT code relaxed each charge at fixed volume and spin, first in r²SCAN (500 eV) from distorted starts and from the neighbouring charges' structures, and then in HSE06 (450 eV) from the best of those, at Γ. Spin–orbit coupling and zero-point motion are left out. Charged cells have Kumagai and Oba's correction, and vertical levels that of Gake et al., both in our own code, with the film's dielectric constants from perturbation theory in r²SCAN, at Γ in one to three of its cells.", "known_error": "In our tests, mostly on vacancies, H and main-group guests in oxides and nitrides, a site's thermodynamic level in HSE06 moved by 0.05 eV in VASP at the same structures (root mean square), by 0.2 in a cell four times as large, and by 0.2 with 60% more starts, which moved a mean of six sites by 0.1. Most hardly moved, and a few by 1 eV or more. Those starts moved HSE06's vertical levels by 0.4 eV, and formation energies in both HSE06 and r²SCAN by 0.2, apart from two sites in Si₃N₄. Where we compared them, HSE06's gaps of such cells lay from about 1.5 eV under measured ones (SiO₂ and AlN) to about 1 over (Nb₂O₅), so whether a level near an edge is in a real film's gap isn't settled.", "check_against_measurements": "We found no measured level of an identified defect in an amorphous nitride. In HSE06, eleven vertical levels in amorphous oxides were 0.9 eV from measured absorption, photoemission and detrapping energies (root mean square), which misses our bar of 0.6, though an absorption also has the attraction that these leave out. The error in a change was 1.2 eV, against 2.1 for predicting none. HSE06's thermodynamic levels in two silicate glasses failed against redox potentials in melts: under 80% of pairs were in order, and changes were worse than predicting none. A melt compensates each charge and these cells don't, and the errors follow the defect's charge, by about 1 eV for each unit.", "definitions": "A level is the Fermi level at which two relaxed charges are equal in energy, whatever barrier lies between them. A vertical level keeps the atoms of its first charge, and has no attraction between electron and hole. Each method's edges are its own highest filled and lowest empty levels of the same cell with nothing added. They can be tail states, and they and the film's own traps can lie on the miscoordinated atoms that a fast quench leaves. U is the level at which a charge gains an electron less that at which it loses one. It is given only at sites where every carrier is on or beside the defect, and the spin on the Li changes in both steps with no bond between anions made or broken, so its mean needn't be the difference of the mean levels. A carrier counts as spread if under about half of it lies in a sphere of 15 atoms' volume. So small a cell can't hold a shallow, hydrogen-like state. A state with no unpaired electron is spin-restricted. Each method has its own state of each charge, which is the lowest that it found, except that one with a spread carrier has to be 0.7 eV lower to count, and one with a carrier trapped elsewhere 0.5 eV. Charges that weren't tried can be lower, as the film itself can trap further carriers. A bond is any contact within 0.45 Å of the covalent radii's sum that no third atom bridges at over 80°. Formation energies have the Fermi level at the method's own valence edge, and exchange atoms with bcc Li. They leave out what the glass itself gained, where undoing the defect shows a gain. If the Li held all the change, its formal valence would be the charge. An atom's spin or share is that in its Voronoi cell.", "charges_tried": ["+1", "0"], "site": "1 of 6", "place_angstrom": [10.56, 3.1, 1.83], "the_host_cells_atoms_by_number_of_bonds_in_r2scan": {"N": {"2": 2, "3": 59, "4": 3}, "Si": {"4": 47, "5": 1}}, "structure_before_relaxing_made_from_the_r2scan_host": {"lattice_angstrom": [[10.575, -0.064, 0.261], [-0.064, 10.598, 0.263], [0.263, 0.264, 11.013]], "positions_angstrom": {"N1": [5.86, 10.84, 11.1], "N2": [1.04, 10.21, 10.11], "N3": [1.37, 6.85, 0.72], "N4": [6.43, 2.37, 1.78], "N5": [6.8, 9.66, 8.43], "N6": [8.39, 6.2, 10.45], "N7": [9.11, 1.7, 3.11], "N8": [3.41, 5.21, 10.64], "N9": [2.42, 2.71, 6.55], "N10": [6.67, 8.37, 11.04], "N11": [2.14, 8.82, 8.37], "N12": [4.31, 4.57, 7.54], "N13": [10.57, 7.93, 3.21], "N14": [2.46, 6.14, 8.75], "N15": [5.8, 4.85, 0.33], "N16": [7.61, 4.13, 3.67], "N17": [10.26, 10.36, 1.89], "N18": [6.0, 1.8, 7.98], "N19": [4.03, 0.7, 6.29], "N20": [7.78, 2.88, 6.27], "N21": [1.61, 2.52, 3.01], "N22": [7.38, 2.46, 10.07], "N23": [0.66, 5.0, 5.82], "N24": [8.38, 9.47, 3.97], "N25": [6.26, 0.21, 5.34], "N26": [8.85, 6.24, 7.53], "N27": [10.48, 2.3, 5.57], "N28": [8.78, 1.52, 8.12], "N29": [8.35, 6.68, 4.36], "N30": [3.2, 0.76, 8.81], "N31": [2.04, 1.33, 0.42], "N32": [7.31, 10.53, 1.84], "N33": [10.16, 8.44, 5.83], "N34": [1.06, 0.19, 6.83], "N35": [1.49, 5.61, 3.24], "N36": [4.04, 6.52, 1.69], "N37": [0.43, 5.0, 10.42], "N38": [5.37, 7.15, 4.33], "N39": [10.44, 2.09, 10.45], "N40": [3.53, 3.65, 1.97], "N41": [6.86, 6.54, 2.11], "N42": [10.54, 3.8, 8.13], "N43": [7.3, 8.27, 6.18], "N44": [0.49, 6.99, 7.58], "N45": [6.46, 5.39, 5.93], "N46": [9.54, 5.72, 2.01], "N47": [3.12, 4.54, 4.73], "N48": [3.68, 8.89, 10.78], "N49": [2.29, 3.32, 9.22], "N50": [8.63, 10.54, 10.34], "N51": [7.07, 4.43, 8.45], "N52": [9.64, 9.11, 8.41], "N53": [4.94, 8.86, 2.1], "N54": [4.69, 2.59, 10.42], "N55": [8.99, 0.14, 5.95], "N56": [4.15, 0.78, 2.23], "N57": [5.3, 2.98, 5.49], "N58": [2.66, 7.0, 5.89], "N59": [3.76, 9.32, 4.57], "N60": [6.28, 6.78, 8.38], "N61": [2.3, 9.06, 2.24], "N62": [4.75, 8.52, 6.75], "N63": [8.3, 3.71, 0.99], "N64": [0.56, 10.64, 4.13], "Si65": [5.8, 1.62, 9.67], "Si66": [0.72, 9.53, 2.73], "Si67": [7.63, 9.87, 5.49], "Si68": [2.42, 4.09, 3.21], "Si69": [3.72, 9.75, 2.94], "Si70": [4.95, 8.96, 0.35], "Si71": [2.12, 7.3, 7.59], "Si72": [2.7, 9.78, 9.67], "Si73": [0.77, 0.85, 11.01], "Si74": [4.17, 4.9, 0.93], "Si75": [7.39, 2.81, 8.03], "Si76": [10.58, 10.13, 5.98], "Si77": [6.89, 6.89, 5.23], "Si78": [8.92, 1.62, 9.87], "Si79": [9.34, 8.07, 4.35], "Si80": [0.84, 3.38, 6.35], "Si81": [9.26, 5.02, 0.46], "Si82": [5.87, 5.29, 7.54], "Si83": [10.4, 5.42, 7.49], "Si84": [5.35, 7.23, 2.63], "Si85": [7.79, 5.95, 8.82], "Si86": [7.97, 2.89, 2.5], "Si87": [0.63, 3.56, 9.45], "Si88": [6.81, 3.87, 5.22], "Si89": [6.26, 8.34, 7.6], "Si90": [1.91, 5.74, 4.95], "Si91": [9.7, 7.76, 7.34], "Si92": [5.56, 1.5, 6.33], "Si93": [8.32, 10.19, 8.65], "Si94": [6.71, 3.36, 0.37], "Si95": [8.81, 0.06, 2.5], "Si96": [3.34, 4.7, 8.97], "Si97": [7.46, 9.94, 11.36], "Si98": [8.1, 5.7, 3.0], "Si99": [3.16, 2.06, 9.98], "Si100": [0.45, 6.52, 2.19], "Si101": [6.74, 6.39, 0.4], "Si102": [1.89, 6.0, 10.43], "Si103": [9.05, 1.78, 6.37], "Si104": [2.88, 2.01, 1.82], "Si105": [3.81, 3.69, 6.05], "Si106": [0.2, 1.76, 3.68], "Si107": [4.66, 10.0, 5.84], "Si108": [2.61, 1.06, 7.12], "Si109": [0.65, 9.73, 8.48], "Si110": [2.79, 7.73, 1.17], "Si111": [4.08, 7.78, 5.33], "Si112": [5.81, 0.81, 1.54], "Li113": [10.56, 3.1, 1.83]}}, "gap_in_hse06_ev": 4.44, "gap_in_r2scan_ev": 3.48, "levels": [{"charges": "+1/0", "above_valence_edge_in_hse06_ev": 3.74, "below_conduction_edge_in_hse06_ev": 0.69, "above_valence_edge_in_r2scan_ev": 3.01, "notes_on_hse06": ["Here the spin changes on the atoms beside the Li, and hardly on the Li itself."]}], "vertical_levels": [{"from_charge": "0", "to_charge": "+1", "above_valence_edge_in_hse06_ev": 1.46, "below_conduction_edge_in_hse06_ev": 2.98}], "states_in_hse06": [{"charge": "+1", "unpaired_electrons": 0, "lowest_of_the_charges_tried_at_fermi_levels": "below 3.74 eV", "formation_energy_in_r2scan_ev": -2.03, "correction_included_in_hse06_ev": 0.28, "bonds_of_the_added_Li": "N at 2.17, N at 2.35, N at 2.39, N at 2.43 Å", "unpaired_electrons_tried_in_either_method": [0], "starts": {"HSE06": 1, "r²SCAN": 8}, "largest_force_ev_per_angstrom": 0.008, "relaxed_positions_of_atoms_that_moved_over_0.15_angstrom": {"Li113": [10.47, 2.84, 1.39]}}, {"charge": "0", "unpaired_electrons": 1, "carriers": "on or beside the defect", "lowest_of_the_charges_tried_at_fermi_levels": "above 3.74 eV", "formation_energy_in_r2scan_ev": 0.97, "bonds_of_the_added_Li": "N at 2.10, N at 2.20, N at 2.21, Si at 2.73 Å", "atoms_with_most_spin": [{"atom": "Si106", "spin": 0.45, "from_the_added_atom_angstrom": 2.7, "bonds": "N at 1.73, N at 1.79, N at 1.79, Li at 2.73 Å"}, {"atom": "N7", "spin": 0.13, "from_the_added_atom_angstrom": 2.1, "bonds": "Si at 1.66, Si at 1.68, Li at 2.10 Å"}, {"atom": "N21", "spin": 0.13, "from_the_added_atom_angstrom": 3.2, "bonds": "Si at 1.73, Si at 1.75, Si at 1.77 Å"}, {"atom": "Li113", "spin": 0.1}], "other_minima": [{"uncorrected_energy_over_this_in_hse06_ev": -0.37, "unpaired_electrons": 1, "carriers": "some trapped elsewhere in the film"}], "unpaired_electrons_tried_in_either_method": [1], "starts": {"HSE06": 2, "r²SCAN": 15}, "largest_force_ev_per_angstrom": 0.018, "relaxed_positions_of_atoms_that_moved_over_0.15_angstrom": {"N4": [6.26, 2.39, 1.63], "N7": [8.66, 1.67, 3.04], "N16": [7.44, 4.16, 3.64], "N21": [2.0, 2.46, 3.24], "Si68": [2.59, 4.1, 3.26], "Si86": [7.67, 2.89, 2.5], "Si106": [0.49, 1.78, 3.73], "Li113": [9.96, 2.51, 1.63]}}]}